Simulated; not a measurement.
{"series": "Knocking Zr, kicked with one shared ligand, off bare monoclinic ZrO₂(-111), along the normal, after a modification (4 in the cell, or 3.0 per nm²)", "what_changes": "the modifier, and with it the site", "about": "These values are gathered from the members' own records, and the series may have further members that aren't given here. A pair of members is compared in the methods that have both. The methods disagree on it if two put it in opposite orders, each by more than any stated margin, and it's otherwise too close to tell if one is within that margin. Signs are counted likewise. A percentage is null where the mean size is within the margin. Agreement between methods doesn't show that they're right.", "quantities": [{"quantity": "the least kick that takes it off, in eV", "methods_and_checks": ["Molecular dynamics in r²SCAN in VASP, on few k-points, with each threshold found to within 3%. Where surfaces are compared, each has one site, chosen for its few bonds to the host, and beside a foreign atom if any is. It needn't be the easiest site. A group's atoms all get the same velocity, and the threshold for a recoil of just one of them could be quite different. A sample was searched again in other functionals. Three thresholds in r²SCAN were checked against electron-beam damage. A threshold's largest part is the energy to free an atom, which was checked by 24 elements' cohesive energies, without zero-point or spin–orbit terms. In r²SCAN those are a mean of 0.36 eV (6%) off, and the differences between elements 0.51 eV (25%), of which 94% have the right sign. The three thresholds meet the marks that were set beforehand, and those differences miss theirs, of 20%. Neither check has a surface of this sort, so it's unchecked."], "members": [{"member": "O replaced by 2 Cl: ZrCl from atom 98, with 6 bonds to Cl, O and Zr", "note": "ZrClO₂ leaves. It probably has to squeeze past another atom.", "r²SCAN": 21.3}, {"member": "O replaced by 2 F: ZrF from atom 96, with 7 bonds to F, O and Zr", "note": "ZrF₂O leaves. After a weaker kick it comes back while moving fast sideways, and might then bounce off.", "r²SCAN": 17.8}]}, {"quantity": "the frozen removal energy, in eV", "methods_and_checks": ["In VASP, on few k-points. The energy to take the kicked atoms far away with every atom frozen, theirs and the slab's, as single points on the r²SCAN structure. The slab and the free atoms are each neutral, and each the lowest that a few starting spins led to. The other methods start from r²SCAN's electronic states, and only rVV10 has long-range dispersion. Nothing relaxes, so it's more than a desorption energy. It can't be measured."], "members": [{"member": "O replaced by 2 Cl: ZrCl from atom 98, with 6 bonds to Cl, O and Zr", "r²SCAN": 18.77, "r²SCAN+rVV10": 19.27, "PBEsol": 19.08, "RPBE": 16.66, "HSE06": 18.86}, {"member": "O replaced by 2 F: ZrF from atom 96, with 7 bonds to F, O and Zr", "r²SCAN": 21.05, "r²SCAN+rVV10": 21.46, "PBEsol": 21.25, "RPBE": 18.74, "HSE06": 21.24}], "agreement": {"margin": 0.1, "all methods": {"on_each_member's_sign": {"agree": 2, "disagree": 0}, "on_each_pair's_order": {"agree": 1, "disagree": 0}}, "r²SCAN+rVV10 against r²SCAN": {"on_each_member's_sign": {"agree": 2, "disagree": 0}, "on_each_pair's_order": {"agree": 1, "disagree": 0}, "mean_difference": 0.455, "mean_absolute_difference_as_percent_of_the_mean_size": 2.3, "mean_absolute_difference_in_changes_between_members_as_percent_of_their_mean_size": 3.9}, "PBEsol against r²SCAN": {"on_each_member's_sign": {"agree": 2, "disagree": 0}, "on_each_pair's_order": {"agree": 1, "disagree": 0}, "mean_difference": 0.255, "mean_absolute_difference_as_percent_of_the_mean_size": 1.3, "mean_absolute_difference_in_changes_between_members_as_percent_of_their_mean_size": 4.8}, "RPBE against r²SCAN": {"on_each_member's_sign": {"agree": 2, "disagree": 0}, "on_each_pair's_order": {"agree": 1, "disagree": 0}, "mean_difference": -2.21, "mean_absolute_difference_as_percent_of_the_mean_size": 11.1, "mean_absolute_difference_in_changes_between_members_as_percent_of_their_mean_size": 8.8}, "HSE06 against r²SCAN": {"on_each_member's_sign": {"agree": 2, "disagree": 0}, "on_each_pair's_order": {"agree": 1, "disagree": 0}, "mean_difference": 0.14, "mean_absolute_difference_as_percent_of_the_mean_size": 0.7, "mean_absolute_difference_in_changes_between_members_as_percent_of_their_mean_size": 4.4}}}]}